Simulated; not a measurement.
{"material": "amorphous SiO₂/largely crystalline HfO₂ with an oxide layer of Pr, at 10.9×10¹⁴ cations/cm²", "family": "thinner and thicker dipole layers between amorphous silica and largely crystalline hafnia", "design": {"dopant": "Pr", "codopant": null, "share": 50, "cations": 12}, "added_cations_1e14_per_cm2": {"Pr": 10.88}, "method": "Learned potentials made this structure. NEP89 quenched the two films, and PET-MAD relaxed them, and then, with every mass set to 25 u, melted the middle of the stack at 5000 K, held it at 3200 K for 4.5 ps, cooled it to 1400 K in 9 ps and then to 100 K, and relaxed it. r²SCAN in our DFT code at 500 eV (PAW, Γ point, dipole correction) then relaxed it for up to 12 steps, towards 0.12 eV/Å. Atoms tagged 0 stayed where the potentials put them, and those tagged 2 moved as one body. The undoped stacks' and crystalline oxides' values were calculated beforehand in our DFT code, with the same PAW files. A threshold shift is the vacuum step of a blank, which is the same stack with a layer of HfO₂, less this stack's. The learned potential is poor for open 4f shells, so it melted La in place of Pr, and only the DFT relaxation tells the two apart. There Pr is trivalent, with its 4f electrons held in the core, so their levels are left out of the gap. The blank's layer has as many cations as this one. What HSE06 adds to the blank is taken from a blank with eight. No cell was tested for whether bonds still join the silica to the hafnia.", "check_against_measurements": "At this dose the method failed its check. With La, Al and Y, mean shifts from the blank were 0.37 V off, where predicting no shift gives 0.29, though the three came out in the measured order. From the stack with no layer, which wasn't the check's zero, they were 0.20 V off. The measured values were interpolated or scaled from other doses, and the other elements and quantities are unchecked at this one. No measured shift was compared for Pr.", "limits": "There is no silicon channel, gate metal or fixed charge, and the layer was put at the interface by hand. The potentials have no explicit long-range electrostatics. PET-MAD's energies favour large dipoles more than r²SCAN's do, so it probably exaggerates differences between layers. The slab's free faces can set its gap. The melt's height is fixed by an assumed volume for each oxide, which the added thickness mostly repeats.", "note": "This is one small glass. Its step scatters from glass to glass by 0.6 to 1.2 V, depending on the layer, so only the mean of many is a prediction. A state's shares are as our DFT code divides it among the atoms, and another division would give other shares.", "caution": "Some of these results are doubtful; see the notes after them.", "zero_of_the_shifts": "The blank only adds HfO₂ to HfO₂, which should shift nothing, yet its vacuum step lies 0.41 ± 0.05 V from that of the stack with no layer, for an unknown cause. So the zero of these shifts is unsure by about that much, and those from the blank were mostly more negative than the measured ones.", "threshold_shift_of_all_cells_V": {"mean": -0.858, "standard_error": 0.08, "cells": 127, "mean_from_the_stack_with_no_layer": -0.445}, "r2SCAN": {"vacuum_step_hafnia_less_silica_eV": -1.361, "slab_gap_eV": 3.84, "highest_filled_state_shares": {"O": 0.93, "Si": 0.0, "Hf": 0.01, "Pr": 0.05}, "lowest_empty_state_shares": {"O": 0.4, "Si": 0.0, "Hf": 0.6, "Pr": 0.0}, "threshold_shift_V": 0.076, "largest_force_left_eV_per_angstrom": 0.06, "dopants": {"Pr": {"effective_coordination_number": 5.24, "oxygen_bond_angstrom": 2.405, "share_of_its_oxygens_on_Si": 0.44, "share_of_its_oxygens_on_Hf": 0.44}}, "Si_O_Si_bridges": 41, "oxygens_on_one_Si": 14, "O_O_bonds": 0}, "structure_from_the_learned_potentials": {"cell_angstrom": [10.5, 10.5, 31.0], "elements": "O O Si Si Si Si O Si O O O Si O O O O O O O O Si Si Si Si O O O O O O O Si O O O O O O Si O Si O O O Si Si Si Si O O Si Si Si O O O Si O O O O O O Si Si Si O O O O O O Hf O O O Hf O Hf O O Hf Hf O Hf O O O O Hf O Hf Hf O O O O O O O O O O O O O O O O Hf O O Hf Hf O Hf O O O O Hf Hf Hf O Hf Hf Hf Hf O O O O O O Hf O O O O Hf Hf O O Hf Pr O Pr Pr O Pr O O O O O Pr Pr O O O O Pr Pr O Pr Pr O O O Pr O Pr O O", "tags": "010000111110011101010010010000100010011011011011111011111011000100110000112111222221222122211122112221212111111212222112121212211211222112112121111111111111111111111111111111", "positions_angstrom": [[1.488, 1.186, 7.0], [3.807, 1.323, 10.224], [5.208, 3.607, 6.344], [2.001, 6.512, 8.565], [0.108, 1.765, 7.694], [2.524, 10.424, 6.774], [0.278, 1.262, 12.004], [10.315, 1.021, 13.564], [3.98, 4.987, 12.686], [0.076, 8.352, 19.712], [8.55, 3.36, 11.672], [10.142, 4.735, 7.994], [2.964, 9.984, 8.293], [3.416, 10.124, 12.217], [4.76, 9.433, 10.143], [6.634, 9.452, 15.354], [0.076, 7.246, 5.2], [3.809, 7.434, 11.624], [6.92, 10.474, 6.212], [7.551, 4.227, 14.02], [5.449, 0.636, 6.546], [6.545, 5.991, 6.486], [4.507, 5.98, 11.562], [3.738, 6.014, 6.209], [5.057, 3.62, 7.96], [6.735, 4.036, 10.04], [7.717, 6.801, 5.73], [5.443, 2.107, 5.867], [2.614, 6.814, 5.376], [1.752, 9.341, 5.842], [1.927, 7.273, 9.963], [5.653, 4.68, 9.024], [9.348, 0.839, 7.185], [1.266, 7.563, 7.569], [1.832, 6.15, 14.492], [9.539, 5.99, 7.174], [3.376, 6.123, 7.794], [0.485, 7.874, 12.081], [8.243, 4.416, 10.505], [9.103, 8.836, 6.315], [4.4, 8.942, 11.674], [0.182, 1.599, 9.322], [10.342, 3.314, 7.214], [7.467, 8.326, 10.772], [8.827, 3.571, 13.291], [9.23, 7.217, 6.13], [3.99, 1.129, 11.871], [6.815, 10.082, 16.865], [4.563, 5.346, 10.053], [9.177, 4.34, 9.219], [0.064, 0.561, 10.57], [4.172, 0.146, 9.171], [0.758, 8.232, 10.578], [9.716, 10.06, 13.947], [8.441, 5.903, 11.152], [9.872, 8.063, 9.672], [7.478, 7.04, 11.783], [7.96, 9.428, 8.41], [1.09, 9.829, 10.37], [9.034, 10.391, 10.637], [6.523, 4.466, 5.918], [3.907, 4.44, 5.781], [3.986, 0.092, 6.026], [8.585, 9.023, 9.82], [1.427, 7.761, 5.952], [8.323, 10.082, 6.983], [4.484, 0.65, 19.902], [6.078, 6.253, 12.032], [5.176, 6.732, 6.019], [1.083, 5.178, 8.605], [6.45, 5.825, 8.136], [5.37, 0.556, 8.166], [7.626, 1.814, 21.697], [6.261, 1.156, 16.852], [7.612, 4.355, 23.977], [9.313, 8.295, 21.959], [5.908, 9.669, 20.178], [9.331, 5.751, 22.115], [7.613, 8.136, 25.356], [0.617, 6.889, 23.775], [4.112, 4.361, 23.987], [5.863, 5.472, 24.261], [4.11, 8.139, 25.362], [7.658, 8.382, 19.926], [5.863, 0.228, 24.269], [0.612, 4.36, 23.987], [9.362, 1.59, 25.749], [5.913, 2.918, 21.933], [2.361, 1.595, 25.756], [4.112, 2.891, 25.38], [5.862, 1.592, 25.747], [0.571, 7.226, 21.595], [7.572, 7.096, 21.67], [0.897, 3.238, 20.341], [2.362, 9.287, 25.793], [2.362, 4.04, 25.8], [4.224, 5.835, 20.178], [2.488, 4.588, 18.346], [9.359, 4.035, 25.798], [0.615, 9.614, 23.977], [4.105, 1.642, 23.794], [9.563, 4.274, 18.472], [2.361, 6.845, 25.74], [5.602, 8.829, 12.758], [7.611, 1.637, 23.791], [9.394, 2.949, 21.926], [0.232, 0.522, 20.021], [5.917, 5.729, 22.128], [7.969, 7.589, 13.216], [5.862, 4.372, 20.511], [7.636, 0.552, 20.035], [4.1, 6.89, 23.776], [9.239, 9.655, 20.448], [0.614, 8.137, 25.361], [5.864, 9.283, 25.788], [2.362, 0.233, 24.274], [7.612, 9.61, 23.97], [4.31, 8.408, 19.838], [7.616, 5.744, 20.111], [4.111, 9.614, 23.977], [0.827, 3.171, 17.838], [0.612, 2.89, 25.381], [4.268, 1.641, 21.649], [9.364, 6.84, 25.728], [0.497, 1.67, 21.626], [9.362, 5.471, 24.26], [2.362, 5.477, 24.265], [4.051, 7.268, 21.626], [5.926, 0.395, 22.076], [5.865, 4.037, 25.799], [3.836, 3.3, 20.608], [2.372, 0.88, 22.0], [5.86, 6.843, 25.727], [0.614, 1.642, 23.794], [7.612, 2.888, 25.377], [2.278, 8.295, 21.511], [9.311, 0.435, 22.139], [9.361, 9.28, 25.786], [2.368, 5.767, 22.101], [9.411, 4.438, 20.525], [9.364, 0.227, 24.27], [7.671, 3.223, 20.182], [7.611, 6.884, 23.773], [2.404, 4.697, 20.306], [2.054, 6.52, 16.616], [10.197, 4.38, 13.482], [5.436, 6.845, 18.208], [10.259, 6.808, 13.875], [4.38, 6.871, 16.293], [1.968, 3.747, 14.103], [2.183, 1.651, 17.939], [0.936, 1.432, 14.613], [9.976, 1.834, 17.222], [5.735, 4.113, 18.504], [1.894, 9.024, 17.35], [5.412, 3.316, 13.527], [6.017, 7.2, 14.762], [5.592, 1.191, 12.335], [5.87, 8.279, 21.779], [8.93, 1.966, 13.735], [5.957, 9.328, 18.041], [7.967, 2.292, 18.002], [0.195, 10.234, 16.356], [4.138, 3.362, 15.349], [7.37, 10.207, 13.138], [9.087, 6.907, 18.007], [10.298, 7.466, 16.234], [8.399, 10.09, 17.295], [7.216, 6.78, 16.759], [2.319, 9.844, 19.357], [1.116, 4.151, 16.222], [4.228, 2.61, 17.475], [3.3, 2.316, 12.658], [0.553, 5.807, 20.152]]}, "structure_after_r2SCAN": {"cell_angstrom": [10.5, 10.5, 31.0], "elements": "O O Si Si Si Si O Si O O O Si O O O O O O O O Si Si Si Si O O O O O O O Si O O O O O O Si O Si O O O Si Si Si Si O O Si Si Si O O O Si O O O O O O Si Si Si O O O O O O Hf O O O Hf O Hf O O Hf Hf O Hf O O O O Hf O Hf Hf O O O O O O O O O O O O O O O O Hf O O Hf Hf O Hf O O O O Hf Hf Hf O Hf Hf Hf Hf O O O O O O Hf O O O O Hf Hf O O Hf Pr O Pr Pr O Pr O O O O O Pr Pr O O O O Pr Pr O Pr Pr O O O Pr O Pr O O", "tags": "010000111110011101010010010000100010011011011011111011111011000100110000112111222221222122211122112221212111111212222112121212211211222112112121111111111111111111111111111111", "positions_angstrom": [[1.488, 1.186, 7.0], [3.833, 1.325, 10.225], [5.208, 3.607, 6.344], [2.001, 6.512, 8.565], [0.108, 1.765, 7.694], [2.524, 10.424, 6.774], [0.321, 1.321, 11.96], [10.375, 1.103, 13.523], [4.05, 4.977, 12.656], [0.259, 8.548, 19.504], [8.591, 3.361, 11.629], [10.142, 4.735, 7.994], [2.964, 9.984, 8.293], [3.49, 10.144, 12.234], [4.77, 9.426, 10.125], [6.781, 9.664, 15.192], [0.076, 7.246, 5.2], [3.85, 7.454, 11.644], [6.92, 10.474, 6.212], [7.599, 4.286, 13.944], [5.449, 0.636, 6.546], [6.545, 5.991, 6.486], [4.557, 6.005, 11.561], [3.738, 6.014, 6.209], [5.057, 3.62, 7.96], [6.73, 4.028, 10.039], [7.717, 6.801, 5.73], [5.443, 2.107, 5.867], [2.614, 6.814, 5.376], [1.752, 9.341, 5.842], [1.951, 7.281, 9.96], [5.653, 4.68, 9.024], [9.348, 0.839, 7.185], [1.266, 7.563, 7.569], [1.959, 6.218, 14.312], [9.539, 5.99, 7.174], [3.376, 6.123, 7.794], [0.455, 7.922, 12.051], [8.244, 4.413, 10.478], [9.103, 8.836, 6.315], [4.455, 8.958, 11.67], [0.196, 1.612, 9.312], [10.342, 3.314, 7.214], [7.504, 8.341, 10.744], [8.872, 3.612, 13.239], [9.23, 7.217, 6.13], [4.062, 1.146, 11.868], [6.993, 10.286, 16.698], [4.584, 5.38, 10.045], [9.157, 4.319, 9.184], [0.106, 0.575, 10.556], [4.172, 0.146, 9.171], [0.782, 8.252, 10.56], [9.803, 10.136, 13.909], [8.462, 5.908, 11.089], [9.915, 8.089, 9.62], [7.538, 7.052, 11.753], [7.96, 9.428, 8.41], [1.131, 9.847, 10.352], [9.071, 10.396, 10.634], [6.523, 4.466, 5.918], [3.907, 4.44, 5.781], [3.986, 0.092, 6.026], [8.627, 9.031, 9.798], [1.427, 7.761, 5.952], [8.323, 10.082, 6.983], [4.733, 0.901, 19.686], [6.127, 6.293, 12.025], [5.176, 6.732, 6.019], [1.083, 5.178, 8.605], [6.45, 5.825, 8.136], [5.37, 0.556, 8.166], [7.861, 2.038, 21.506], [6.449, 1.366, 16.738], [7.854, 4.616, 23.782], [9.544, 8.54, 21.779], [6.123, 9.885, 19.974], [9.57, 5.99, 21.926], [7.854, 8.397, 25.161], [0.859, 7.15, 23.58], [4.354, 4.622, 23.792], [6.105, 5.732, 24.066], [4.352, 8.4, 25.167], [7.878, 8.608, 19.744], [6.104, 0.488, 24.074], [0.854, 4.621, 23.792], [9.604, 1.851, 25.554], [6.144, 3.139, 21.749], [2.603, 1.856, 25.562], [4.354, 3.152, 25.185], [6.104, 1.853, 25.552], [0.795, 7.462, 21.384], [7.798, 7.335, 21.477], [1.139, 3.464, 20.168], [2.604, 9.548, 25.598], [2.604, 4.3, 25.605], [4.46, 6.074, 20.016], [2.738, 4.82, 18.159], [9.6, 4.296, 25.603], [0.857, 9.875, 23.782], [4.346, 1.903, 23.599], [9.774, 4.471, 18.307], [2.603, 7.106, 25.545], [5.693, 8.866, 12.707], [7.853, 1.898, 23.596], [9.638, 3.168, 21.742], [0.496, 0.712, 19.863], [6.172, 5.964, 21.947], [8.078, 7.617, 13.159], [6.096, 4.602, 20.344], [7.871, 0.789, 19.827], [4.342, 7.151, 23.581], [9.472, 9.874, 20.251], [0.856, 8.398, 25.166], [6.106, 9.544, 25.593], [2.604, 0.494, 24.079], [7.854, 9.871, 23.775], [4.51, 8.651, 19.665], [7.859, 5.976, 19.925], [4.352, 9.875, 23.782], [1.038, 3.313, 17.73], [0.854, 3.151, 25.186], [4.502, 1.871, 21.445], [9.605, 7.101, 25.534], [0.743, 1.887, 21.434], [9.604, 5.732, 24.066], [2.604, 5.738, 24.07], [4.253, 7.523, 21.435], [6.161, 0.625, 21.879], [6.107, 4.298, 25.604], [4.058, 3.537, 20.44], [2.618, 1.118, 21.828], [6.102, 7.104, 25.532], [0.856, 1.903, 23.599], [7.854, 3.149, 25.182], [2.48, 8.547, 21.306], [9.542, 0.667, 21.947], [9.603, 9.541, 25.592], [2.596, 6.024, 21.908], [9.649, 4.652, 20.356], [9.606, 0.488, 24.075], [7.904, 3.452, 20.022], [7.852, 7.144, 23.578], [2.641, 4.938, 20.101], [2.212, 6.66, 16.447], [10.25, 4.409, 13.427], [5.612, 7.042, 18.066], [10.329, 6.793, 13.86], [4.492, 7.035, 16.191], [2.088, 3.84, 14.008], [2.44, 1.838, 17.899], [1.007, 1.543, 14.544], [10.232, 1.931, 17.184], [5.965, 4.358, 18.354], [2.085, 9.159, 17.187], [5.49, 3.34, 13.466], [6.14, 7.4, 14.682], [5.677, 1.227, 12.299], [6.093, 8.512, 21.586], [8.965, 2.009, 13.694], [6.143, 9.506, 17.861], [8.192, 2.434, 17.887], [0.322, 10.315, 16.209], [4.204, 3.452, 15.273], [7.511, 10.252, 12.968], [9.262, 7.065, 17.902], [10.476, 7.615, 16.089], [8.571, 10.28, 17.133], [7.402, 6.975, 16.624], [2.563, 10.096, 19.13], [1.25, 4.299, 16.117], [4.465, 2.8, 17.4], [3.379, 2.335, 12.648], [0.782, 6.027, 19.951]]}, "notes_on_the_results": {"known_limit": "Where our DFT code holds a lanthanide's 4f shell in the core, it uses pslibrary's PAW files with an added f projector. That projector was set by agreement with VASP, so a repeat in VASP isn't wholly independent. "}, "run_times": ["melt and quench of 2 cells with the learned potential PET-MAD, 64 runs (174 atoms): 2,315 to 6,805 s each on 4 vCPUs (AMD EPYC, Intel Xeon).", "r²SCAN relaxation in our DFT code, 128 runs (174 atoms): 188 to 1,014 s each on 16 vCPUs (AMD EPYC, Intel Xeon).", "HSE06 single point in our DFT code, 4 runs (174 atoms): 614 to 946 s each on 16 vCPUs (AMD EPYC, Intel Xeon)."]}